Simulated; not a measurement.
{"formula": "Cs2CrO4", "space_group": "Pnma", "property": "relaxed structure and ground state", "method": {"name": "optB88-vdW", "program": "VASP 6.6.1", "in_general": "The crystal is relaxed with density functional theory in VASP, a plane-wave PAW code, using optB88-vdW, a nonlocal van der Waals functional, with spin. DFT starts from a learned potential's guess (PET-MAD or PET-OMat) where that lies near the starting structure, and from the starting structure too where the guess goes far. A few collinear magnetic orders are tried wherever a moment survives, and the relaxation keeps the starting symmetry unless such an order lowers it. All this is at 0 K, for perfectly ordered crystals, without zero-point energy, spin–orbit coupling or a Hubbard U. VASP gives the energies, forces and stresses, and our own optimiser moves the atoms and the cell, with the stress corrected for the finite cutoff."}, "values": {"volume_Å3_per_atom": 21.03, "density_g_per_cm3": 4.31, "formation_energy_eV_per_atom": -2.29, "band_gap_eV": 3.07, "least_direct_gap_eV": 3.09, "magnetic_order": "none"}, "structure": {"cell": {"a": 8.405, "b": 6.279, "c": 11.155}, "sites": [["Cs", "4c", 0.0163, 0.25, 0.1949], ["Cs", "4c", 0.3317, 0.25, 0.9096], ["Cr", "4c", 0.2638, 0.25, 0.58], ["O", "4c", 0.2066, 0.25, 0.4374], ["O", "4c", 0.4605, 0.25, 0.5883], ["O", "8d", 0.1926, 0.0337, 0.6464]], "relaxed_in": "optB88-vdW", "starting_structure": "a measured one from the Crystallography Open Database", "before_relaxation": {"space_group": "Pnma", "cell": {"a": 8.363, "b": 6.226, "c": 11.135}, "sites": [["Cs", "4c", 0.019, 0.25, 0.2], ["Cs", "4c", 0.322, 0.25, 0.917], ["Cr", "4c", 0.242, 0.25, 0.583], ["O", "4c", 0.178, 0.25, 0.447], ["O", "4c", 0.433, 0.25, 0.583], ["O", "8d", 0.178, 0.039, 0.65]]}}, "measured": ["Measured at an unlisted temperature: a = 8.363 Å, b = 6.226 Å and c = 11.135 Å (Miller, Zeitschrift für Kristallographie, 1938; COD 1010443). Cells that old were often given in kX units, and so may be 0.2% too short. The relaxed volume is 1.5% larger. In the measured cell, the relaxed fractional coordinates put every atom within 0.27 Å of its measured place. One Cr atom's 4 nearest O in the measured crystal lie at a mean of 1.60 Å, and in the relaxed one the same atoms lie at a mean of 1.66 Å. Either the calculation or the measurement may be at fault, since published coordinates are often much less sure than the cell."], "notes_on_the_results": {"notes": ["Relaxed Cs₂CrO₄: space group Pnma, 28 atoms in the primitive cell, 21.03 Å³ per atom, 4.31 g/cm³", "Neighbours: Cs1 has 9 O at 2.99 to 3.36 Å. Cs2 has 11 O at 3.12 to 3.74 Å and 4 Cr (1 at 3.63, 1 at 3.72 and 2 at 3.76 Å) [2 more O at 4.46 Å]. Cr has 4 O at 1.66 Å [CrO₄ tetrahedron]. O1 has 1 Cr at 1.66 Å and 5 Cs (4 at 2.99 to 3.17 and 1 at 3.58 Å). O2 has 1 Cr at 1.66 Å and 5 Cs at 3.12 to 3.74 Å. O3 has 1 Cr at 1.66 Å and 5 Cs at 3.06 to 3.44 Å.", "DFT ends in this structure both from the starting structure and from a learned potential's guess.", "Formation energy: −2.290 eV per atom, from bcc Cs (space group Im-3m), antiferromagnetic bcc Cr (space group Im-3m) and O₂ molecules.", "Magnetism: no moments survive from a start with parallel spins.", "Band gap (optB88-vdW): 3.07 eV, indirect, from a point near k = (0, 0.3, 0) to Γ. The least direct gap is 3.09 eV, at Γ. Here k is in the reciprocal axes of the conventional cell."]}, "run_times": {"this_calculation": ["The learned potential PET-OMat, first guess at the structure, which DFT may not use (28 atoms): 9 s on 4 vCPUs (AMD EPYC).", "VASP, optB88-vdW single point, 3 runs (28 atoms): from 1.8 min (12 k-points, spin-polarised, light settings) to 3.8 min (36 k-points) on 32 vCPUs (AMD EPYC), summing to 8.6 min.", "The learned potential PET-OMat, finite-difference Hessian to precondition DFT's relaxation, 2 runs (28 atoms): 9 to 11 s each on 4 vCPUs (AMD EPYC).", "VASP, optB88-vdW relaxation, 2 runs (28 atoms, 5 steps): 8.4 min (12 k-points) and 8.6 min (8 k-points) on 32 vCPUs (AMD EPYC).", "VASP, optB88-vdW single point with band energies (28 atoms, 16 k-points, bands at 84 k-points): 19 min on 32 vCPUs (Intel Xeon).", "Together these used 24 vCPU-hours."]}}